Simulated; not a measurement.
{"material": "amorphous SiO₂/largely crystalline HfO₂ with an oxide layer of 50% Ga and 50% Sn, at 3.6×10¹⁴ cations/cm²", "family": "thinner and thicker dipole layers between amorphous silica and largely crystalline hafnia", "design": {"dopant": "Sn", "codopant": "Ga", "share": 50, "cations": 4}, "added_cations_1e14_per_cm2": {"Ga": 1.81, "Sn": 1.81}, "method": "Learned potentials made this structure. NEP89 quenched the two films, and PET-MAD relaxed them, and then, with every mass set to 25 u, melted the middle of the stack at 5000 K, held it at 3200 K for 4.5 ps, cooled it to 1400 K in 9 ps and then to 100 K, and relaxed it. r²SCAN at 500 eV (PAW, Γ point, dipole correction) then relaxed it for up to 12 steps, towards 0.12 eV/Å. Atoms tagged 0 stayed where the potentials put them, and those tagged 2 moved as one body. The undoped stacks' and crystalline oxides' values were calculated beforehand in the DFT code, with the same PAW files. A threshold shift is the vacuum step of a blank, which is the same stack with a layer of HfO₂, less this stack's. The blank's layer has as many cations as this one. What HSE06 adds to the blank is taken from a blank with eight. No cell was tested for whether bonds still join the silica to the hafnia.", "check_against_measurements": "At this dose the method failed its check. With La, Al and Y, mean shifts from the blank were 0.165 V off, where predicting no shift gives 0.166, though the three came out in the measured order. From the stack with no layer, which wasn't the check's zero, they were 0.05 V off. The measured values were interpolated or scaled from other doses, and the other elements and quantities are unchecked at this one. No measured shift was compared for Ga. No measured shift was compared for Sn.", "limits": "There is no silicon channel, gate metal or fixed charge, and the layer was put at the interface by hand. The potentials have no explicit long-range electrostatics. PET-MAD's energies favour large dipoles more than r²SCAN's do, so it probably exaggerates differences between layers. The slab's free faces can set its gap. The melt's height is fixed by an assumed volume for each oxide, which the added thickness mostly repeats.", "note": "This is one small glass. Its step scatters from glass to glass by 0.6 to 1.2 V, depending on the layer, so only the mean of many is a prediction. A state's shares are as the DFT code divides it among the atoms, and another division would give other shares.", "zero_of_the_shifts": "The blank only adds HfO₂ to HfO₂, which should shift nothing, yet its vacuum step lies 0.21 ± 0.05 V from that of the stack with no layer, for an unknown cause. So the zero of these shifts is unsure by about that much, and those from the blank were mostly more negative than the measured ones.", "threshold_shift_of_all_cells_V": {"mean": 0.028, "standard_error": 0.079, "cells": 119, "mean_from_the_stack_with_no_layer": 0.277}, "r2SCAN": {"vacuum_step_hafnia_less_silica_eV": -1.836, "slab_gap_eV": 3.92, "highest_filled_state_shares": {"O": 0.96, "Si": 0.0, "Hf": 0.04, "Sn": 0.0, "Ga": 0.0}, "lowest_empty_state_shares": {"O": 0.58, "Si": 0.04, "Hf": 0.06, "Sn": 0.3, "Ga": 0.02}, "threshold_shift_V": 0.374, "largest_force_left_eV_per_angstrom": 0.084, "dopants": {"Ga": {"effective_coordination_number": 4.16, "oxygen_bond_angstrom": 1.912, "share_of_its_oxygens_on_Si": 0.5, "share_of_its_oxygens_on_Hf": 0.75}, "Sn": {"effective_coordination_number": 5.1, "oxygen_bond_angstrom": 2.04, "share_of_its_oxygens_on_Si": 0.44, "share_of_its_oxygens_on_Hf": 0.56}}, "Si_O_Si_bridges": 42, "oxygens_on_one_Si": 12, "O_O_bonds": 0}, "structure_from_the_learned_potentials": {"cell_angstrom": [10.5, 10.5, 27.0], "elements": "O Si O Si O O Si Si O Si O Si O O O O Si O O O O Si Si O O O Si O O O O O Si O O O O Si O O O O Si O O Si Si Si O O O Si O O Si O O O O O O Si Si O O O O O Si Si Si Si O O O O O Hf O Hf O Hf O O O O Hf O O O Hf O O O Hf Hf O O O O O Hf O O O Hf O O O O O Hf Hf Hf Hf Hf Hf O O Hf O O O O Hf Hf O Hf O O Hf O Hf O O O O Hf Hf Hf O O O O O O Sn O O Sn Ga O O O Ga", "tags": "11000111100000111010100001100110101010001001010000001100100111111111110012121112111122121221121111122122122212211212212221221212222211112212121111111111111", "positions_angstrom": [[3.419, 1.688, 11.65], [7.63, 3.733, 10.38], [5.775, 4.204, 5.346], [0.482, 7.724, 5.989], [7.397, 4.171, 7.356], [1.124, 6.535, 12.394], [7.428, 1.829, 12.452], [5.912, 10.11, 10.898], [9.202, 3.404, 10.183], [7.151, 4.893, 5.909], [1.87, 5.605, 8.225], [2.647, 4.184, 8.235], [4.549, 8.046, 6.247], [10.038, 4.964, 7.221], [6.858, 2.665, 9.429], [7.24, 5.194, 9.929], [6.402, 6.504, 9.58], [0.224, 9.252, 5.445], [7.537, 7.662, 9.514], [6.677, 8.81, 7.36], [7.172, 3.405, 11.919], [1.114, 0.074, 5.898], [10.056, 5.0, 5.59], [2.691, 8.866, 8.15], [0.391, 0.531, 7.266], [2.887, 10.222, 13.5], [3.256, 1.314, 13.225], [0.072, 7.45, 7.565], [1.223, 1.496, 5.116], [10.426, 6.1, 9.818], [0.922, 2.292, 11.139], [8.544, 4.627, 5.085], [2.961, 9.617, 9.644], [0.797, 4.043, 5.109], [2.788, 3.384, 9.664], [3.434, 2.932, 5.4], [7.01, 10.195, 9.716], [5.918, 7.465, 6.878], [4.088, 4.281, 7.5], [10.306, 6.548, 5.107], [6.251, 0.908, 11.816], [8.363, 1.619, 7.451], [0.286, 5.98, 8.245], [9.325, 5.271, 11.97], [2.669, 10.062, 5.951], [9.584, 8.543, 13.088], [9.507, 0.617, 8.073], [7.537, 9.067, 8.706], [5.611, 6.534, 8.171], [2.092, 7.518, 5.937], [8.942, 9.605, 8.178], [4.738, 3.371, 6.303], [8.942, 1.474, 11.956], [9.882, 0.983, 9.575], [7.131, 2.637, 7.84], [1.788, 3.089, 7.363], [9.546, 7.9, 11.597], [5.706, 2.26, 7.074], [6.842, 6.506, 5.941], [9.527, 7.127, 14.114], [4.532, 9.903, 10.065], [9.886, 2.044, 10.754], [5.673, 7.35, 12.244], [5.349, 6.684, 10.8], [8.528, 2.618, 17.294], [2.351, 8.722, 10.854], [7.354, 2.006, 14.03], [2.336, 0.64, 9.542], [2.374, 2.002, 10.446], [10.296, 6.444, 11.386], [1.808, 2.898, 5.725], [3.081, 8.616, 6.585], [1.966, 2.124, 13.761], [1.833, 9.148, 21.911], [5.04, 4.795, 15.138], [5.333, 9.146, 21.907], [5.325, 8.173, 18.254], [10.359, 7.585, 17.791], [8.4, 8.098, 17.643], [3.584, 2.748, 21.473], [3.016, 2.86, 16.638], [1.356, 3.081, 15.309], [7.224, 10.463, 16.188], [2.305, 4.89, 15.203], [3.586, 4.218, 20.082], [7.086, 4.216, 20.091], [3.71, 4.814, 16.842], [1.842, 6.705, 21.855], [1.649, 8.435, 17.887], [0.083, 4.221, 20.094], [7.083, 2.744, 21.478], [0.032, 6.194, 16.435], [5.307, 0.349, 18.319], [8.833, 6.704, 21.862], [3.607, 1.127, 17.57], [10.435, 1.49, 17.76], [5.652, 2.389, 16.801], [10.249, 8.982, 16.119], [2.403, 5.676, 18.105], [1.837, 3.896, 21.903], [7.088, 1.491, 19.891], [5.889, 2.969, 14.964], [3.592, 6.746, 19.897], [0.076, 1.495, 19.896], [7.698, 4.52, 15.252], [5.336, 5.335, 20.379], [0.081, 9.466, 20.097], [7.086, 6.744, 19.9], [0.467, 9.363, 13.28], [3.582, 9.466, 20.09], [8.832, 3.895, 21.911], [9.235, 4.42, 16.687], [3.418, 7.594, 18.017], [3.585, 7.997, 21.484], [1.503, 9.792, 15.288], [0.083, 7.999, 21.49], [8.834, 5.336, 20.387], [1.762, 0.687, 18.312], [5.335, 1.452, 21.843], [7.084, 7.996, 21.487], [3.582, 1.491, 19.891], [8.915, 0.276, 18.299], [7.086, 9.463, 20.093], [5.335, 6.702, 21.856], [7.093, 1.183, 17.711], [0.082, 2.748, 21.481], [4.528, 1.896, 14.048], [5.334, 0.08, 20.374], [0.086, 6.747, 19.905], [8.832, 9.147, 21.915], [1.832, 0.083, 20.38], [5.331, 3.894, 21.904], [6.706, 6.914, 17.832], [4.428, 7.355, 13.29], [6.74, 6.447, 13.127], [8.655, 5.538, 18.209], [1.832, 1.456, 21.848], [8.832, 0.084, 20.381], [8.173, 8.904, 15.691], [1.837, 5.337, 20.381], [10.265, 4.411, 14.615], [8.83, 1.453, 21.854], [0.414, 3.401, 17.175], [5.324, 5.358, 18.143], [8.364, 9.34, 13.726], [0.607, 1.111, 15.861], [8.387, 5.411, 13.648], [3.944, 6.827, 16.259], [6.128, 8.864, 11.917], [0.95, 6.217, 14.54], [2.178, 8.568, 12.665], [3.179, 10.221, 16.285], [2.036, 7.896, 14.534], [6.715, 7.363, 15.759], [5.186, 6.662, 14.848]]}, "structure_after_r2SCAN": {"cell_angstrom": [10.5, 10.5, 27.0], "elements": "O Si O Si O O Si Si O Si O Si O O O O Si O O O O Si Si O O O Si O O O O O Si O O O O Si O O O O Si O O Si Si Si O O O Si O O Si O O O O O O Si Si O O O O O Si Si Si Si O O O O O Hf O Hf O Hf O O O O Hf O O O Hf O O O Hf Hf O O O O O Hf O O O Hf O O O O O Hf Hf Hf Hf Hf Hf O O Hf O O O O Hf Hf O Hf O O Hf O Hf O O O O Hf Hf Hf O O O O O O Sn O O Sn Ga O O O Ga", "tags": "11000111100000111010100001100110101010001001010000001100100111111111110012121112111122121221121111122122122212211212212221221212222211112212121111111111111", "positions_angstrom": [[3.313, 1.691, 11.624], [7.588, 3.786, 10.364], [5.775, 4.204, 5.346], [0.482, 7.724, 5.989], [7.397, 4.171, 7.356], [0.898, 6.702, 12.349], [7.348, 1.926, 12.462], [5.842, 10.216, 10.837], [9.162, 3.466, 10.17], [7.151, 4.893, 5.909], [1.87, 5.605, 8.225], [2.647, 4.184, 8.235], [4.549, 8.046, 6.247], [10.038, 4.964, 7.221], [6.848, 2.682, 9.427], [7.127, 5.224, 9.937], [6.341, 6.55, 9.588], [0.224, 9.252, 5.445], [7.501, 7.678, 9.536], [6.677, 8.81, 7.36], [7.124, 3.511, 11.915], [1.114, 0.074, 5.898], [10.056, 5.0, 5.59], [2.691, 8.866, 8.15], [0.391, 0.531, 7.266], [2.581, 10.422, 13.549], [3.04, 1.465, 13.21], [0.072, 7.45, 7.565], [1.223, 1.496, 5.116], [10.375, 6.164, 9.788], [0.862, 2.337, 11.076], [8.544, 4.627, 5.085], [2.897, 9.702, 9.603], [0.797, 4.043, 5.109], [2.78, 3.43, 9.674], [3.434, 2.932, 5.4], [6.967, 10.213, 9.679], [5.918, 7.465, 6.878], [4.088, 4.281, 7.5], [10.306, 6.548, 5.107], [6.209, 1.01, 11.754], [8.363, 1.619, 7.451], [0.286, 5.98, 8.245], [9.09, 5.468, 11.833], [2.669, 10.062, 5.951], [9.314, 8.737, 12.957], [9.507, 0.617, 8.073], [7.537, 9.067, 8.706], [5.611, 6.534, 8.171], [2.092, 7.518, 5.937], [8.942, 9.605, 8.178], [4.738, 3.371, 6.303], [8.878, 1.588, 11.983], [9.806, 0.998, 9.591], [7.131, 2.637, 7.84], [1.788, 3.089, 7.363], [9.378, 8.09, 11.462], [5.706, 2.26, 7.074], [6.842, 6.506, 5.941], [9.199, 7.314, 13.948], [4.464, 10.008, 10.006], [9.818, 2.092, 10.741], [5.417, 7.485, 12.137], [5.192, 6.784, 10.702], [8.15, 2.914, 17.177], [2.226, 8.907, 10.852], [7.175, 2.166, 14.023], [2.289, 0.725, 9.437], [2.314, 2.041, 10.398], [10.113, 6.618, 11.304], [1.808, 2.898, 5.725], [3.081, 8.616, 6.585], [1.806, 2.414, 13.647], [1.415, 9.515, 21.741], [4.678, 4.992, 14.998], [4.916, 9.513, 21.737], [4.907, 8.49, 18.055], [9.893, 7.873, 17.584], [7.958, 8.418, 17.473], [3.166, 3.115, 21.303], [2.632, 3.119, 16.503], [0.997, 3.289, 15.14], [6.787, 10.756, 16.023], [1.933, 5.127, 15.101], [3.168, 4.585, 19.912], [6.668, 4.584, 19.921], [3.341, 5.062, 16.7], [1.424, 7.072, 21.685], [1.229, 8.737, 17.374], [-0.335, 4.588, 19.924], [6.665, 3.111, 21.307], [-0.374, 6.461, 16.271], [4.919, 0.681, 18.172], [8.415, 7.071, 21.692], [3.209, 1.415, 17.445], [10.037, 1.785, 17.589], [5.318, 2.744, 16.679], [9.754, 9.25, 15.952], [2.021, 6.016, 17.918], [1.419, 4.264, 21.733], [6.67, 1.859, 19.721], [5.645, 3.208, 14.833], [3.174, 7.113, 19.727], [-0.342, 1.862, 19.726], [7.355, 4.754, 15.106], [4.918, 5.702, 20.209], [-0.337, 9.833, 19.927], [6.669, 7.111, 19.73], [0.19, 9.543, 13.215], [3.164, 9.833, 19.92], [8.414, 4.262, 21.741], [8.858, 4.695, 16.552], [3.02, 7.905, 17.78], [3.167, 8.364, 21.314], [1.163, 9.914, 15.358], [-0.335, 8.367, 21.32], [8.416, 5.703, 20.217], [1.352, 0.95, 18.161], [4.917, 1.819, 21.673], [6.666, 8.363, 21.317], [3.165, 1.858, 19.721], [8.517, 0.574, 18.134], [6.668, 9.831, 19.922], [4.917, 7.069, 21.686], [6.7, 1.473, 17.553], [-0.336, 3.115, 21.311], [4.328, 2.023, 14.012], [4.917, 0.447, 20.204], [-0.332, 7.114, 19.735], [8.414, 9.514, 21.745], [1.414, 0.45, 20.21], [4.913, 4.261, 21.734], [6.287, 7.228, 17.655], [4.128, 7.545, 13.126], [6.43, 6.552, 13.045], [8.276, 5.875, 18.04], [1.414, 1.823, 21.678], [8.414, 0.451, 20.21], [7.724, 9.2, 15.49], [1.419, 5.704, 20.211], [9.908, 4.624, 14.464], [8.412, 1.82, 21.684], [0.04, 3.669, 17.003], [4.93, 5.668, 18.01], [8.065, 9.548, 13.535], [0.296, 1.342, 15.724], [8.112, 5.553, 13.477], [3.619, 7.062, 16.096], [5.97, 8.966, 11.86], [0.616, 6.449, 14.417], [1.942, 8.816, 12.651], [2.895, 10.433, 16.253], [1.731, 8.099, 14.492], [6.329, 7.625, 15.589], [4.852, 6.839, 14.686]]}, "run_times": ["melt and quench of 2 cells with the learned potential PET-MAD, 64 runs (155 atoms): 1,915 to 4,981 s each on 4 vCPUs (AMD EPYC, Intel Xeon).", "r²SCAN relaxation, 128 runs (155 atoms): 108 to 999 s each on 16 vCPUs (AMD EPYC, Intel Xeon).", "HSE06 single point, 4 runs (155 atoms): 549 to 798 s each on 16 vCPUs (AMD EPYC, Intel Xeon)."]}